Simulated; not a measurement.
{"formula": "Zn3Se2S", "space_group": "Cc", "property": "refractive index and optical absorption", "method": {"name": "r²SCAN by independent particles, moved to HSE06's gap, without excitons, local fields, phonons or spin–orbit coupling", "program": "dft", "known_error": "In our tests on 54 crystals with direct gaps over 1.2 eV, it missed the refractive index measured below the gap by 3% on average, while Abbe numbers were about a quarter too high, and absorption near the edge was often only half the measured."}, "notes": ["The onsets share the error of HSE06's gap. In our tests on 150 semiconductors to which it gave 1 to 4 eV, HSE06 missed the measured gap by 0.3 eV on average, and was up to about 1 eV too narrow in ionic ones.", "The remaining notes are on the crystal's structure and ground state.", "The gap in r²SCAN is typically 20 to 30% too narrow, by our tests."], "caution": "Some of these results are doubtful; see the notes after them.", "values": {"refractive_index_at_long_wavelengths": 2.41, "electronic_permittivity": 5.79, "refractive_index_at_589_nm": 2.54, "birefringence_at_long_wavelengths": 0.0, "birefringence_at_589_nm": 0.002, "abbe_number": null, "onset_of_direct_absorption_at_1_per_μm_eV": 2.72, "onset_above_band_gap_eV": 0.04, "onset_of_direct_absorption_at_10_per_μm_eV": 3.93, "direct_absorption_at_589_nm_per_μm": 0, "efficiency_of_an_ideal_solar_cell_0.5_μm_thick_by_direct_absorption_percent": 8.2}, "structure": {"cell": {"a": 6.825, "b": 11.822, "c": 6.822, "beta": 109.44}, "sites": [["Zn", "4a", 0, 0.0775, 0], ["Zn", "4a", 0.0034, 0.2432, 0.513], ["Zn", "4a", 0.0186, 0.4165, 0.0135], ["Se", "4a", 0.3817, 0.084, 0.1335], ["Se", "4a", 0.3826, 0.2521, 0.6334], ["S", "4a", 0.3824, 0.4187, 0.1342]], "relaxed_in": "r²SCAN", "starting_structure": "a calculated one from the Alexandria database"}, "ground_state": {"method": "r²SCAN", "program": "dft", "energy_above_hull_meV_per_atom": 5, "magnetic_order": "none"}, "notes_on_the_results": {"notes": ["Every transition is moved up by 0.58 eV, which makes the least direct gap 2.68 eV, as in HSE06. That is also its band gap.", "The transition across r²SCAN's least direct gap, at Γ, is allowed: its Kane energy 2|p|²/m is 12 eV, as a mean over polarisations. That is summed over the 3 transitions within about 0.03 eV of the lowest.", "The polarisations' onsets lie close together: their spread, from where one reaches 1 per μm to where all do, is 0.04 eV.", "Up to 10 eV, the mean ε₂, smoothed, has peaks of 17 at 6.6 eV and 8.6 at 8.2 eV.", "The mean index rises by 0.1337 from 656 to 486 nm, for an Abbe number of 11.5, which doesn't count, since the crystal absorbs at or near those wavelengths.", "Sunlight (AM1.5G) offers 4.2 mA/cm² above the band gap of 2.68 eV, of which a film 500 nm thick on a mirror, with no reflection at its front, absorbs 3.8. With only the radiative loss of a perfect absorber with that gap, a film's efficiency would be 8.2%.", "Spin–orbit coupling, which is left out, narrows the band gap by 0.09 eV, and may move the onsets by as much."]}, "run_times": {"this_property": ["HSE06 single point with band energies (12 atoms, 36 k-points, bands at 1 k-point): 51 s on 16 vCPUs (AMD EPYC).", "r²SCAN single point with independent-particle optics, 2 runs (12 atoms, 4×4×4 k-mesh): 15 s (1 k-point for the optics, 21 empty bands) and 9.1 min (50 empty bands) on 4 vCPUs (AMD EPYC).", "Together these used 51 vCPU-minutes."]}}